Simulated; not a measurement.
{"formula": "Ba2Mg2B2TeO10", "space_group": "Cmce", "property": "electric field gradients and quadrupole couplings", "method": {"name": "r²SCAN", "program": "dft", "known_error": "In our tests on 74 crystals, 83 quadrupole couplings of various elements lay typically 10% from the measured ones, and within 25% four times in five, though small ones can be far off."}, "notes": ["The gradients are for atoms at rest. Vzz is the tensor's principal value of largest size. A coupling is the size of eQVzz/h, for the isotope's tabulated quadrupole moment Q (Stone, IAEA, INDC(NDS)-0833, 2021). A site's number counts its element's sites in the structure's order.", "Spin–orbit coupling is left out, which can move the gradients at and beside Te. In our tests it moved some heavy elements' by next to nothing, and Bi's in Bi₂Se₃ by over half.", "The remaining notes are on the crystal's structure and ground state.", "The gap in r²SCAN is typically 20 to 30% too narrow, by our tests."], "structure": {"cell": {"a": 6.184, "b": 10.406, "c": 12.959}, "sites": [["Ba", "8f", 0, 0.1628, 0.435], ["Mg", "8e", 0.25, 0.4138, 0.25], ["B", "8f", 0, 0.1611, 0.1976], ["Te", "4a", 0, 0, 0], ["O", "8f", 0, 0.0495, 0.2525], ["O", "8f", 0, 0.1582, 0.0891], ["O", "8f", 0, 0.2209, 0.7427], ["O", "16g", 0.2203, 0.079, 0.9185]], "relaxed_in": "r²SCAN", "starting_structure": "a calculated one from the Open Quantum Materials Database"}, "values": {"sites": {"Ba": {"Vzz_1e21_V_per_m2": -15.0, "asymmetry": 0.71, "isotope": "137Ba", "quadrupole_coupling_size_MHz": 85.5, "highest_NQR_line_MHz": 46.2}, "Mg": {"Vzz_1e21_V_per_m2": 0.83, "asymmetry": 0.68, "isotope": "25Mg", "quadrupole_coupling_size_MHz": 3.99, "highest_NQR_line_MHz": 1.11}, "B": {"Vzz_1e21_V_per_m2": 2.75, "asymmetry": 0.4, "Vzz_axis": "along a", "isotope": "11B", "quadrupole_coupling_size_MHz": 2.7, "highest_NQR_line_MHz": 1.39}, "Te": {"Vzz_1e21_V_per_m2": 25.7, "asymmetry": 0.04}, "O1": {"Vzz_1e21_V_per_m2": -7.48, "asymmetry": 0.53, "isotope": "17O", "quadrupole_coupling_size_MHz": 4.63, "highest_NQR_line_MHz": 1.32}, "O2": {"Vzz_1e21_V_per_m2": 8.39, "asymmetry": 0.09, "isotope": "17O", "quadrupole_coupling_size_MHz": 5.2, "highest_NQR_line_MHz": 1.56}, "O3": {"Vzz_1e21_V_per_m2": -7.05, "asymmetry": 0.55, "isotope": "17O", "quadrupole_coupling_size_MHz": 4.36, "highest_NQR_line_MHz": 1.24}, "O4": {"Vzz_1e21_V_per_m2": 12.0, "asymmetry": 0.18, "isotope": "17O", "quadrupole_coupling_size_MHz": 7.41, "highest_NQR_line_MHz": 2.21}}}, "ground_state": {"method": "r²SCAN", "program": "dft", "energy_above_hull_meV_per_atom": 0, "magnetic_order": "none"}, "notes_on_the_results": {"notes": ["By Löwdin's projections, B's p orbital along the axis of Vzz holds 0.54 electrons, and the two across it 0.64 each on average. These counts move charge from anions to cations, so they compare only between sites with like neighbours, and to about 0.03 electron. In our tests an imbalance of under 0.2 electron followed the gradient poorly."]}, "run_times": {"this_property": ["r²SCAN single point with electric field gradients (34 atoms, 108 k-points): 10 s on 16 vCPUs (AMD EPYC).", "r²SCAN single point (34 atoms, 108 k-points): 16 s on 16 vCPUs (AMD EPYC).", "Together these used 6.9 vCPU-minutes."]}}